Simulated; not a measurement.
{"title": "Diffusion of Zn through Zr, by vacancies", "series": ["Guests in Zr, on the host's site", "Zn in elemental metals, on the host's site"], "method": "Plane-wave PAW DFT in our DFT code, in a neutral periodic cell of the ideal crystal, of fixed size, at 0 K, with no zero-point energy or spin–orbit coupling. The learned potential PET-MAD-S 1.6 proposed starting structures, and gives none of the values. r²SCAN relaxed them with quicker settings: a 2×2×2 k-mesh, a smearing of 0.2 eV, coarser grids, larger cores for a host's late metals, and plane waves that fade out around 390 eV. r²SCAN's energies are single points at those structures, on a 5×5×4 mesh (interpolated from a coarser one) with that cutoff at 390 eV and a search for lower electronic and magnetic states, and are extrapolated from a smearing of 0.1 eV to none. PBEsol, RPBE and optB86b-vdW gave single points on the coarse mesh, with spin only where r²SCAN has moments and with those structures stretched to each one's own lattice, and take r²SCAN's correction for the mesh.", "search": "The potential found 7 forms and tried 38 paths between them. r²SCAN then made 8 relaxations, screened the saddles that could matter by single points, and made 4 climbing-image elastic bands, from bent starts. No saddle's vibrations were calculated. The search allows one vacancy, within 5.8 Å of the guest, and at most one host atom on a wrong site, so it leaves out clusters of vacancies. This is diffusion through the perfect lattice, while in a real film grain boundaries are often much faster.", "definitions": "The migration barrier is the highest saddle of the lowest path found on which the guest can travel without end, over the defect's lowest form. The pair has to travel as a whole, so the vacancy must also get round the guest, or leave it and come back. A binding energy is positive where the two attract. The activation energies are the highest saddle over the lone guest on its site, with and without the cost of making the vacancy, and hold at low temperature while few guests are paired. But where a vacancy costs less than the binding energy, most guests on these sites are paired in equilibrium, so the one with equilibrium vacancies counts from the pair, and equals the migration barrier. Clusters aren't allowed for. A guest that prefers another sort of site has to pay that difference too. A removed host atom joins the host. A relaxation volume is by how much the defect would swell the crystal at a fixed shape (which the bulk modulus also assumes), and directions are on the conventional cell's three axes.", "known_errors": "Against measurements, the main method's activation energies were 7% off on average (0.23 eV, and at worst 32% too low, for Pt in Pt) for self-diffusion in 9 metals, and 6% off on average (0.22 eV, and at worst 17% too high, for Al in Zr) for 14 solutes in Ni, W, Ti and Zr. Differences between guests in one host were off by 0.28 eV, which is 74% of their mean size, and 10 of the 11 over 0.3 eV had the right sign. That misses our mark for the differences. The barrier wasn't checked apart from the other terms. In tests, a final mesh 1.6 times as dense moved 9 barriers by 0.01 eV on average (0.4% of their size, and 0.03 eV at most), and 21 vacancies' formation energies by 0.03 eV on average (1.4% of their size, and 0.13 eV at most). Cells of twice the size moved 14 barriers by 0.09 eV on average (3.0% of their size, and 0.39 eV at most), and 12 vacancies' formation energies by 0.07 eV on average (2.3% of their size, and 0.29 eV at most). VASP in our DFT code's place moved 7 barriers by 0.01 eV on average (0.3% of their size, and 0.02 eV at most), and 4 vacancies' formation energies by 0.01 eV on average (0.3% of their size, and 0.02 eV at most). The search can miss a lower path or form. Of 53 routes that a test searched again, twice as hard and with other potentials, 4 ended with a saddle or a resting form over 0.1 eV lower, and 2 with one that much higher, by up to 23% of the barrier. Binding energies are less sure in proportion. The denser mesh moved 7 of them by 0.03 eV on average (9% of their size, and 0.06 eV at most), and the larger cells moved 10 by 0.04 eV (10%, and 0.14 eV at most).", "host": {"name": "Zr", "structure": "hexagonal close-packed", "space_group": "P6_3/mmc (194)", "r²SCAN lattice constants, Å": [3.245, 3.245, 5.155], "r²SCAN bulk modulus, GPa": 95, "supercell": "96 sites, at least 12.98 Å from their images"}, "values": {"migration barrier, eV": {"r²SCAN": 0.9, "PBEsol": 0.88, "RPBE": 0.77, "optB86b-vdW": 0.83}, "vacancy's formation energy, eV": {"r²SCAN": 2.29, "PBEsol": 2.18, "RPBE": 2.05, "optB86b-vdW": 2.17}, "activation energy with equilibrium vacancies, eV": {"r²SCAN": 3.15, "PBEsol": 3.03, "RPBE": 2.78, "optB86b-vdW": 2.96}, "binding energy of the lowest pair, eV": {"r²SCAN": 0.04, "PBEsol": 0.03, "RPBE": 0.03, "optB86b-vdW": 0.03}, "activation energy at a fixed concentration of vacancies, eV": {"r²SCAN": 0.85, "PBEsol": 0.85, "RPBE": 0.73, "optB86b-vdW": 0.8}, "r²SCAN binding energy of a pair 5.59 Å apart, partly with the quicker settings, eV": -0.08, "the path's highest hop that moves the guest": {"in which": "the guest moves 3.4 Å", "its top over the lowest pair, eV": {"r²SCAN": 0.9, "PBEsol": 0.88, "RPBE": 0.77, "optB86b-vdW": 0.83}}, "directions": "That barrier is for travel within the (0 0 1) plane or any equivalent. A vacancy that goes further than 5.8 Å from the guest wasn't tried, and might open more directions at that barrier.", "migration barrier in all three dimensions (an upper bound), eV": {"r²SCAN": 1.0, "PBEsol": 0.95, "RPBE": 0.84, "optB86b-vdW": 0.89}, "agreement": "r²SCAN, PBEsol, RPBE and optB86b-vdW put the migration barrier from 0.77 to 0.90 eV, a spread of 14% of r²SCAN's value."}, "rates": {"about": "Each is log₁₀ of a rate in s⁻¹, as ν exp(−E/kT) with that functional's energy. ν is 2.3 THz, the frequency in a sine-shaped well of the limiting hop's r²SCAN height, length and mass. That leaves out the entropy and the number of equivalent hops, which can add two or more decades, and an error of 0.1 eV is 0.75 decades at 400 °C.", "one pair's passages over the highest saddle": {"100 °C": {"r²SCAN": 0.3, "PBEsol": 0.5, "RPBE": 2.0, "optB86b-vdW": 1.2}, "400 °C": {"r²SCAN": 5.7, "PBEsol": 5.8, "RPBE": 6.6, "optB86b-vdW": 6.2}, "800 °C": {"r²SCAN": 8.1, "PBEsol": 8.2, "RPBE": 8.8, "optB86b-vdW": 8.5}}, "one guest atom's, with equilibrium vacancies": {"100 °C": {"r²SCAN": -30.1, "PBEsol": -28.6, "RPBE": -25.3, "optB86b-vdW": -27.7}, "400 °C": {"r²SCAN": -11.2, "PBEsol": -10.3, "RPBE": -8.5, "optB86b-vdW": -9.8}, "800 °C": {"r²SCAN": -2.4, "PBEsol": -1.9, "RPBE": -0.7, "optB86b-vdW": -1.6}}}, "the lowest form, in r²SCAN": {"form": "The guest is on a site of Zr, 0.06 Å from its centre. Empty site: Zr (3.2 Å from the guest).", "guest's nearest atoms' distances, Å": {"Zr": [3.06, 3.09, 3.09, 3.11, 3.11, 3.15, 3.15, 3.16, 3.16, 3.22, 3.23]}, "guest's moment, μB": 0.01, "relaxation volume, Å³": -19.9, "atoms around the guest (x y z from it, Å)": "Zr 1.64 -0.95 -2.40; Zr 0.04 1.82 -2.50; Zr -1.55 -0.95 -2.50; Zr 0.15 1.76 2.56; Zr -1.45 -1.02 2.56; Zr -1.58 2.73 0.07; Zr -3.15 0.00 0.07; Zr 1.54 -2.75 0.13; Zr 3.16 0.04 0.13; Zr 1.67 2.76 0.01; Zr -1.56 -2.83 0.01"}, "the highest saddle, in r²SCAN": {"on a hop in which": "the guest moves 3.4 Å", "guest's nearest atoms' distances, Å": {"Zr": [2.76, 2.94, 2.94, 3.03, 3.32, 3.32, 3.32, 3.32]}, "guest's moment, μB": 0.0, "relaxation volume, Å³": -15.7, "atoms around the guest (x y z from it, Å)": "Zr 0.00 2.76 0.00; Zr 0.01 -1.33 2.62; Zr 0.01 -1.33 -2.62; Zr 0.00 -3.03 0.00; Zr -1.60 1.55 2.46; Zr -1.60 1.55 -2.46; Zr 1.60 1.54 2.47; Zr 1.60 1.54 -2.47"}, "path": {"about": "Energies here are r²SCAN's with the quicker settings, over form A, which is the lowest with the final ones. These hops can be repeated without end, and each round advances the guest by 2.81 Å along [2 1 0] on average.", "forms": {"A": {"energy, eV": 0.0, "form": "The guest is on a site of Zr, 0.06 Å from its centre. Empty site: Zr (3.2 Å from the guest)."}, "B": {"energy, eV": 0.11, "form": "The guest is on a site of Zr, 0.09 Å from its centre. Empty site: Zr (3.3 Å from the guest)."}}, "hops": [{"from": "A", "to": "B", "in which": "an atom of Zr moves 2.99 Å", "top, eV": 0.61}, {"from": "B", "to": "B", "in which": "the guest moves 3.4 Å", "top, eV": 0.91}, {"from": "B", "to": "B", "in which": "an atom of Zr moves 2.87 Å", "top, eV": 0.41}, {"from": "B", "to": "A", "in which": "an atom of Zr moves 2.99 Å", "top, eV": 0.61}]}, "run_times": ["r²SCAN relaxation of the perfect supercell, in our DFT code (96 atoms): 91 s on 16 vCPUs (AMD EPYC).", "r²SCAN single points at the full cutoff, on the fine mesh with a search for lower electronic states, and on the coarse mesh, in our DFT code, 2 runs (95 to 96 atoms): 557 to 639 s each on 16 vCPUs (AMD EPYC).", "single points in PBEsol, RPBE, optB86b-vdW, in our DFT code, 3 runs (95 to 96 atoms): 146 to 154 s each on 8 vCPUs (AMD EPYC).", "relaxations of a reference crystal or molecule in each functional, in our DFT code, 4 runs (2 atoms): 5 to 13 s each on 8 vCPUs (AMD EPYC).", "a search for forms and paths with the learned potential PET-MAD-S 1.6, which only proposes structures (95 atoms): 434 s on 8 vCPUs (AMD EPYC).", "a stretch of the search for the lowest path, which is many r²SCAN relaxations and elastic bands, in our DFT code (95 atoms): 1,829 s on 16 vCPUs (AMD EPYC).", "r²SCAN single points at the full cutoff, on the fine mesh with a search for lower electronic states, and on the coarse mesh, in our DFT code, 5 runs (95 to 96 atoms): 34 to 65 s each on one H100.", "single points in PBEsol, RPBE, optB86b-vdW, in our DFT code (95 atoms): 38 s on one H100.", "a search for single sites' forms with the learned potential PET-MAD-S 1.6, which only proposes structures, 2 runs (95 to 96 atoms): 69 to 129 s each on 4 vCPUs (AMD EPYC).", "r²SCAN relaxations of one site, in our DFT code, 2 runs (95 to 96 atoms): 86 to 117 s each on 8 vCPUs (AMD EPYC)."]}